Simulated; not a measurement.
{"formula": "V2Pt", "space_group": "Fmmm", "property": "electric field gradients and quadrupole couplings", "method": {"name": "r²SCAN", "program": "dft", "known_error": "These runs use the DFT code's usual PAW data, as the ground state did."}, "notes": ["The gradients are for atoms at rest. Vzz is the tensor's principal value of largest size. A coupling is the size of eQVzz/h, for the isotope's tabulated quadrupole moment Q (Stone, IAEA, INDC(NDS)-0833, 2021).", "Spin–orbit coupling is left out, which can move the gradients at and beside Pt. In our tests it moved some heavy elements' by next to nothing, and Bi's in Bi₂Se₃ by over half.", "We haven't compared a gradient at Pt with measurement, so the known error doesn't cover it.", "The gradients are those of the magnetic state, whose order, uneven filling of the orbitals or slight distortion can give a site a gradient or an asymmetry that the structure's symmetry forbids. Where it makes a site's atoms differ, the largest is given. An NQR line leaves out the hyperfine field of that order, which would split it."], "caution": "Some of these results are doubtful; see the notes after them.", "structure": {"cell": {"a": 3.696, "b": 3.829, "c": 11.926}, "sites": [["V", "8i", 0, 0, 0.3349], ["Pt", "4a", 0, 0, 0]], "relaxed_in": "r²SCAN", "starting_structure": "a guess, made by putting other elements into a structure that a learned potential had relaxed, and scaling its cell"}, "values": {"sites": {"V": {"Vzz_1e21_V_per_m2": -0.22, "asymmetry": 0.34, "isotope": "51V", "quadrupole_coupling_size_MHz": 0.28, "highest_NQR_line_MHz": 0.059}, "Pt": {"Vzz_1e21_V_per_m2": 3.85, "asymmetry": 0.45, "Vzz_axis": "along c"}}}, "ground_state": {"method": "r²SCAN", "program": "dft", "energy_above_hull_meV_per_atom": 169, "magnetic_order": "antiferromagnetic", "kind_of_order_is_decided_in_this_method": false}, "notes_on_the_results": {"notes": ["At Pt, a coarser mesh of k-points changes the gradient by 5%.", "By Löwdin's projections in the DFT code, Pt's d orbitals hold 8.90 electrons, and dxy + dx²−y² − (dxz + dyz)/2 − dz² is −0.03, with z along the axis of Vzz. These counts move charge from anions to cations, so they compare only between sites with like neighbours, and to about 0.03 electron. A positive imbalance makes Vzz more positive, but uneven p orbitals, which aren't counted, often outweigh it.", "The gradient at Pt is what is left of large parts that cancel.", "At V, a coarser mesh of k-points may change the gradient by up to a quarter, or by 0.04 × 10²¹ V/m² where it is small.", "The remaining notes are on the crystal's structure and ground state.", "The crystal's relaxation moved far from the starting structure.", "Another structure of this formula, one built by analogy with a form of Nb₂Pt, in space group P4_2/mnm, lies 67 meV per atom below the crystal.", "The magnetic order is undecided, since the lowest states are too close to rank with confidence. DFT often gives a metal weak moments that the real one lacks, so this one's may not be real."]}, "run_times": {"this_property": ["r²SCAN single point with electric field gradients (6 atoms, 4,410 k-points, spin-polarised): 90 s on 16 vCPUs (Intel Xeon).", "r²SCAN single point with electric field gradients on a coarser k-mesh as a check (6 atoms, 2,304 k-points, spin-polarised): 82 s on 4 vCPUs (Intel Xeon).", "r²SCAN single point (6 atoms, 2,700 k-points, spin-polarised): 53 s on 16 vCPUs (AMD EPYC).", "Together these used 44 vCPU-minutes."]}}